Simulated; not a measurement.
{"formula": "Tl3AsBr6", "space_group": "P2_1/c", "property": "relaxed structure and formation energy", "method": {"name": "r²SCAN+rVV10", "program": "our DFT code"}, "notes": ["The values with spin–orbit coupling rest on a further run, with no atom moved. All the others leave it out. In our tests on six compounds, our DFT code and VASP differed by 0.01 eV per atom on average in the coupling's effect on the formation energy.", "The hull is built from a list of measured and predicted phases of these elements, in the same method. Most of those were relaxed by a learned potential and then loosely by DFT, which in a few left the potential's cell as it was.", "Without spin–orbit coupling, which lowers free atoms of Tl, Pb, Bi and Po, the cohesive energy is too high.", "A label such as Tl1 counts that element's sites, in the structure's order.", "The formation energy is relative to hcp Tl, grey As and solid Br₂.", "Without spin–orbit coupling, the gap in r²SCAN+rVV10 of a halide of Tl or Pb is typically about 10% too narrow.", "With spin–orbit coupling a gap in r²SCAN+rVV10 is usually too narrow, so it needn't be nearer the real one than the gap without."], "structure": {"cell": {"a": 7.141, "b": 8.446, "c": 12.537, "beta": 120.37}, "sites": [["Tl", "2a", 0, 0, 0], ["Tl", "4e", 0.1949, 0.0963, 0.7514], ["As", "2d", 0.5, 0, 0.5], ["Br", "4e", 0.1438, 0.1545, 0.4571], ["Br", "4e", 0.293, 0.7231, 0.433], ["Br", "4e", 0.4068, 0.0529, 0.2698]], "relaxed_in": "r²SCAN+rVV10", "before_relaxation": {"source": "a calculated one from the Alexandria database", "space_group": "P2_1/c", "cell": {"a": 7.625, "b": 8.399, "c": 13.438, "beta": 123.33}, "sites": [["Tl", "2a", 0, 0, 0], ["Tl", "4e", 0.2117, 0.0813, 0.7463], ["As", "2d", 0.5, 0, 0.5], ["Br", "4e", 0.1626, 0.1676, 0.4521], ["Br", "4e", 0.2748, 0.7282, 0.4337], ["Br", "4e", 0.3953, 0.0448, 0.276]]}}, "values": {"formation_energy_eV_per_atom": -0.745, "energy_above_hull_meV_per_atom": 26, "cohesive_energy_eV_per_atom": 2.65, "band_gap_eV": 2.0, "gap_is_direct": false, "least_direct_gap_eV": 2.02, "density_g_per_cm3": 5.94, "volume_Å3_per_atom": 32.62, "magnetic_order": "none", "formation_energy_with_spin_orbit_eV_per_atom": -0.693, "band_gap_with_spin_orbit_eV": 1.77, "least_direct_gap_with_spin_orbit_eV": 1.77, "dimensions_of_bonding": 3, "is_polar": false, "nearest_neighbours_Å": {"As–Br": 2.65, "Tl–Br": 3.19}, "neighbours": {"Tl1": "6 Br (2 at 3.19 and 4 at 3.23 Å) [TlBr₆ octahedron, angles 80 to 100°]", "Tl2": "7 Br at 3.24 to 3.55 Å [1 more Br at 3.94 Å]", "As": "6 Br (2 at 2.65, 2 at 2.66 and 2 at 2.67 Å) [AsBr₆ octahedron]", "Br1": "1 As at 2.66 Å and 4 Tl at 3.23 to 3.55 Å", "Br2": "1 As at 2.67 Å and 3 Tl (1 at 3.23, 1 at 3.37 and 1 at 3.42 Å)", "Br3": "1 As at 2.65 Å and 3 Tl (1 at 3.19, 1 at 3.24 and 1 at 3.28 Å)"}, "lowest_mixture_of_other_formulas": [{"formula": "Tl3As2Br9", "space_group": "Cm", "share_of_atoms": 0.7, "formation_energy_eV_per_atom": -0.688, "structure_is_by_analogy": true}, {"formula": "TlBr", "space_group": "Pm-3m", "share_of_atoms": 0.3, "formation_energy_eV_per_atom": -0.954, "structure_is_from": "the Materials Project"}], "energy_above_that_mixture_meV_per_atom": 23}, "notes_on_the_results": {"notes": ["DFT reaches this structure both by itself and after a learned potential has taken the relaxation's first steps. No distortion of lower symmetry was looked for, except any that an order of spins or orbitals brings, so the crystal may be unstable against one.", "Through its 6 Br, Tl1 shares faces with 2 Tl, edges with 2 Tl, and corners with 4 Tl (Tl–Br–Tl 103 to 123°) and 6 As. Through its 7 Br, Tl2 shares a face with 1 Tl, edges with 4 Tl and 3 As, and corners with 6 Tl and 1 As. Through its 6 Br, As shares edges with 6 Tl, and corners with 8 Tl.", "The crystal lies 26 meV per atom above another structure of this formula, one built by analogy with a form of Tl₃BiCl₆, in space group P4_2/m. That structure has a formation energy of −0.771 eV per atom and 30.7 Å³ per atom, and is listed with 20 atoms in its primitive cell. On its own mesh of k-points, that structure's gap is 2.4 eV in r²SCAN+rVV10.", "No moments survive from a start with parallel spins.", "The band gap is indirect, from Γ to a point near k = (0.5, 0.47, 0). The least direct gap lies at Γ. Here k is in the reciprocal axes of the conventional cell."], "on_the_method": {"known_error": "On compounds with a large volume per atom in our tests, it missed measured formation enthalpies by 0.06 eV per atom and volumes by 1.7% on average. Its competing phases and elements may have used any of our builds. Put on one zero, their energies agreed within 0.13 meV per atom in nine of ten, but about one magnetic run in fifty ended in another state."}}, "run_times": {"relaxation_and_ground_state": ["The learned potential PET-MAD, first guess at the structure, which DFT may not use (20 atoms): 15 s on 4 vCPUs (AMD EPYC).", "Our DFT code, r²SCAN+rVV10 single point, 2 runs (20 atoms, 18 k-points, spin-polarised): 7 to 17 s each on 16 vCPUs.", "Our DFT code, r²SCAN+rVV10 single point (20 atoms, 12 k-points): 20 s on 4 vCPUs (Intel Xeon).", "Our DFT code, r²SCAN+rVV10 relaxation, 4 runs (20 atoms): from 4 s (12 k-points, 2 steps) to 27 s (18 k-points, 8 steps) on 16 vCPUs, summing to 44 s.", "Our DFT code, r²SCAN+rVV10 single point with band energies, 5 runs (20 atoms, 16 k-points): from 4 s (bands at 6 k-points) to 19 s (bands at 44 k-points) on 16 vCPUs, summing to 59 s.", "Our DFT code, r²SCAN+rVV10+SOC single point with band energies, 2 runs (20 atoms, 12 k-points): 11 s (with a search for the band edges over many further k-points) and 20 s (bands at 12 k-points) on 16 vCPUs.", "Together these used 44 vCPU-minutes."]}}